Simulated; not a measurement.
{"film": "densified amorphous SiO₂", "guest": "Be", "method": "Plane-wave PAW DFT in our DFT code, at Γ, in fixed periodic cells with one added atom of the guest. Many starts were proposed by a learned potential, and r²SCAN found every structure here, with a cutoff of 330 eV, coarse grids and a held total spin. Energies are single points at those structures, with a free spin and the program's search for lower electronic states, in r²SCAN, r²SCAN+rVV10 and PBEsol at 570 eV, and in HSE06 and DD-PBE0 at 510 eV. (The cutoffs are smooth, and the program's warnings quote their upper ends, 10% higher.) Another method may prefer another site, spin or path than r²SCAN's. DD-PBE0 is PBE0 with 1/ε∞ of exact exchange, here 0.43. A full shell with a wide gap was tested for a magnetic state only in r²SCAN. There is no spin–orbit coupling, and no thermal or zero-point term. A cell's highest filled and lowest empty Kohn–Sham levels are given where they lie at the guest, shifted for its images, which can put them outside the gap.", "cells": "The film is modelled by 5 periodic cells, with no surface, which were chosen from 12 for a low energy and a wide gap. Each was built from chosen groups, with no dangling bond, by Wooten, Winer and Weaire's bond switching on our own rough springs, at a chosen 2.7 g/cm³, so its chemistry is assumed, and a deposited film has more defects. The learned potential PET-MAD-S 1.6 then relaxed each, with or without a brief anneal, and kept whichever of 40 or more local disturbances lowered it, and r²SCAN+rVV10 relaxed it to zero stress. This record uses 2 of them.", "check_against_measurements": "We found no measured energy of solution or charge level to check these against. Ten ions' bonds in silica, two silicate glasses and As₂Se₃ were a mean of 3.7% from those in X-ray absorption, and mostly too long, which missed our mark of 3%. The measured ions have compensating charges nearby, which these lack, and six are in a glass of another composition.", "known_errors": "Cells scatter by a median 0.14 eV, and in 10 trials another seed's first search moved the stablest energy by a mean of 0.15 eV (each about 6% of a typical one), and at worst by 0.65 eV. In cells four times as large, 9 energies at charge +1 moved by a mean of 0.02 eV (about 1%), 16 at +2 by 0.10 eV (2%), and 10 at higher charges by 0.25 eV (5%), and at worst by 0.53 eV. About a tenth of charged sites have a potential that is centred away from the guest, and can be further off. VASP's r²SCAN, at the same structures, differed from 21 energies of solution by a mean of 0.04 eV (1.5%). A search twice as hard found a site over 0.1 eV lower for 16 of 81 charges, and ended that much higher for 3. Real films have rarer and deeper sites, and other defects, than a few small cells do, and their density may differ.", "film_alone": {"atoms_in_a_cell": {"Si": 40, "O": 80}, "density_g_per_cm3": 2.57, "r²SCAN_permittivity_at_Γ_as_a_median_of_three_cells": {"static": 4.32, "optical": 2.33}, "gap_at_Γ_eV": {"r²SCAN": 6.37, "r²SCAN+rVV10": 6.26, "PBEsol": 5.62, "HSE06": 7.54, "DD-PBE0": 10.23}}, "definitions": "An energy of solution is that of moving one atom from its own crystal (hcp Be, relaxed in each semilocal method on a dense mesh), or from the vacuum, to the lowest site found in a cell. Any electrons go to or from the middle of that method's gap. A real contact sets another Fermi level, and each eV higher adds the charge × 1 eV, so a negative energy needn't mean that the metal dissolves. A charge is the whole cell's, and needn't be the guest's oxidation state. Its images are corrected by Kumagai and Oba's scheme. Charges from 0 to +2 were tried. A learned potential relaxed over 100 starts in a cell, in its voids and its bonds, and at each charge r²SCAN relaxed the lowest few and some others. The guest replaces no atom, so a slow reaction with the film could end lower. A charge has values only if r²SCAN leaves no loose electron, hole or spin in the film in at least half of the cells, though the film's own bonds may take up or give a pair of electrons. A level under 0 or over the gap lies in a band. Two of the film's atoms count as bonded up to 0.33 Å over their covalent radii's sum, unless both are Si, Ge, B or P and they share two or more N, O or C neighbours. A bond is listed as broken or made only if their distance also changes by over 0.5 Å, and a metal's contacts with metals, Si or Ge aren't listed.", "stablest_charge_at_mid-gap": {"r²SCAN": "0", "r²SCAN+rVV10": "0", "PBEsol": "0", "HSE06": "+2", "DD-PBE0": "+2"}, "its_mean_energy_of_solution_eV": {"from_its_crystal": {"r²SCAN": 0.23, "r²SCAN+rVV10": 0.17, "PBEsol": 0.31}, "from_the_free_atom": {"r²SCAN": -3.56, "r²SCAN+rVV10": -3.71, "PBEsol": -3.67, "HSE06": -3.53, "DD-PBE0": -4.04}}, "mean_charge_levels_over_the_valence_edge_eV": {"r²SCAN": {"+2/0": 2.99}, "r²SCAN+rVV10": {"+2/0": 2.98}, "PBEsol": {"+2/0": 2.72}, "HSE06": {"+2/0": 3.85}, "DD-PBE0": {"+2/0": 5.47}}, "methods_agree_on": {"the_stablest_charge": false, "the_sign_from_its_crystal": true, "the_sign_from_the_free_atom": true}, "by_charge": {"0": {"mean_from_its_crystal_eV": {"r²SCAN": 0.23, "r²SCAN+rVV10": 0.17, "PBEsol": 0.31}, "mean_from_the_free_atom_eV": {"r²SCAN": -3.56, "r²SCAN+rVV10": -3.71, "PBEsol": -3.67, "HSE06": -3.38, "DD-PBE0": -3.32}, "r²SCAN_lowest_sites": {"cell 1": {"from_its_crystal_eV": -0.02, "film's_bonds_changed": {"broken": {"Si–O": 2}, "made": {"Si–Si": 1}}, "neighbours_Å": "O 1.47, O 1.49, O 1.71", "cell's_moment_μB": 0, "atoms_within_3.6_Å_of_the_guest_xyz": "O 1.13 -0.77 0.54; O -0.10 0.47 -1.41; O -1.33 0.52 0.94; Si 1.01 0.11 -2.51; Si -1.78 2.10 0.49; O 1.54 1.93 1.43; O -0.46 2.92 0.14; Si 2.63 -1.07 0.91; Si -1.93 -0.29 2.30; O 1.66 -1.39 -2.28; O -0.69 -0.47 3.28; Si 1.06 3.22 0.58; O -2.80 1.93 -0.74; O 2.22 1.22 -2.39; O -2.55 -1.70 1.88"}, "cell 2": {"from_its_crystal_eV": 0.48, "film's_bonds_changed": {"broken": {"Si–O": 1}}, "neighbours_Å": "O 1.47, O 1.75, Si 2.22", "guest's_Bader_charge_e": 1.7, "cell's_moment_μB": 0, "highest_filled_level": {"over_the_film's_valence_edge_eV": 1.77, "share_on_the_guest": 0.27}, "atoms_within_3.6_Å_of_the_guest_xyz": "O 1.03 -0.76 -0.72; O -1.56 -0.36 -0.70; Si 0.41 1.76 1.29; O -2.13 -0.53 1.69; Si 2.45 -0.43 -1.34; Si -1.50 -0.58 -2.36; Si -2.93 -0.37 0.30; O -0.30 0.26 -3.00; O -1.10 2.36 1.69; O 1.25 2.96 0.47; O 3.16 0.94 -0.78; O 1.25 1.69 2.72; O -0.18 3.08 -1.70"}}}, "+1": {"mean_from_its_crystal_eV": {"r²SCAN": 1.14, "r²SCAN+rVV10": 1.0, "PBEsol": 1.21}, "mean_from_the_free_atom_eV": {"r²SCAN": -2.66, "r²SCAN+rVV10": -2.88, "PBEsol": -2.78, "HSE06": -2.64, "DD-PBE0": -2.85}, "r²SCAN_lowest_sites": {"cell 1": {"from_its_crystal_eV": 1.12, "charge_correction_in_that_eV": 0.39, "film's_bonds_changed": {"broken": {"Si–O": 1}}, "neighbours_Å": "O 1.48, O 1.65, O 1.71, O 1.89", "guest's_Bader_charge_e": 1.77, "cell's_moment_μB": 1.0, "atoms_within_3.6_Å_of_the_guest_xyz": "O 1.18 -0.54 0.72; O -0.42 1.53 0.47; O -0.11 -0.14 -1.70; O -1.50 -1.15 -0.07; Si -1.15 -1.46 -1.66; Si 1.74 -0.24 2.18; Si -1.48 2.50 -0.37; Si 0.29 2.29 1.86; Si 0.73 0.82 -2.80; O 1.62 1.78 -1.86; O 1.02 1.15 2.69; Si -2.05 -2.16 1.15; O -2.25 1.71 -1.56; O -0.80 -2.46 2.09; O -0.36 -2.84 -1.75"}, "cell 2": {"from_its_crystal_eV": 1.15, "charge_correction_in_that_eV": 0.38, "film's_bonds_changed": {"broken": {"Si–O": 1}}, "neighbours_Å": "O 1.54, O 1.73, O 1.76, O 1.80", "guest's_Bader_charge_e": 1.77, "cell's_moment_μB": 1.0, "highest_filled_level": {"over_the_film's_valence_edge_eV": 1.71, "share_on_the_guest": 0.0}, "atoms_within_3.6_Å_of_the_guest_xyz": "O -1.43 0.22 0.51; O 1.05 1.10 -0.82; O 0.95 -0.33 1.44; O -0.69 -0.84 -1.44; Si -2.15 -0.26 -0.83; Si 1.46 2.29 0.31; O 0.13 2.54 1.15; Si 0.02 -0.88 2.75; O 1.59 -2.42 -0.43; O -0.95 -1.95 2.07; Si 2.58 0.06 1.61; Si 1.27 1.38 -2.50; Si -0.12 -1.18 -2.95; O -2.44 0.96 -1.83; O 2.64 1.60 1.16; O 0.99 -0.04 -3.22; O -0.70 -3.38 -0.27; O -0.66 0.37 3.47"}}}, "+2": {"mean_from_its_crystal_eV": {"r²SCAN": 0.63, "r²SCAN+rVV10": 0.47, "PBEsol": 0.49}, "mean_from_the_free_atom_eV": {"r²SCAN": -3.17, "r²SCAN+rVV10": -3.42, "PBEsol": -3.49, "HSE06": -3.53, "DD-PBE0": -4.04}, "r²SCAN_lowest_sites": {"cell 1": {"from_its_crystal_eV": 0.51, "charge_correction_in_that_eV": 1.55, "film's_bonds_changed": "none", "neighbours_Å": "O 1.67, O 1.69, O 1.71, O 1.76", "guest's_Bader_charge_e": 1.78, "cell's_moment_μB": 0, "atoms_within_3.6_Å_of_the_guest_xyz": "O -0.37 1.57 0.42; O -0.05 -0.10 -1.69; O 1.35 -0.68 0.79; O -1.41 -1.06 -0.05; Si -1.18 -1.36 -1.70; Si 1.79 -0.10 2.36; Si -1.46 2.55 -0.43; O 0.97 1.24 2.59; Si 0.27 2.43 1.80; Si 0.73 0.93 -2.81; O 1.59 1.90 -1.85; Si -2.05 -2.06 1.17; Si 2.37 -2.05 0.38; O -0.79 -2.24 2.13; O -2.25 1.79 -1.61; O -0.49 -2.78 -1.85; O 1.37 -3.22 -0.06"}, "cell 2": {"from_its_crystal_eV": 0.75, "charge_correction_in_that_eV": 1.55, "film's_bonds_changed": "none", "neighbours_Å": "O 1.62, O 1.63, O 1.64, O 1.71", "guest's_Bader_charge_e": 1.77, "cell's_moment_μB": 0, "atoms_within_3.6_Å_of_the_guest_xyz": "O 0.58 1.28 -0.81; O 0.42 0.09 1.57; O -1.43 -0.62 -0.51; O 0.75 -1.50 -0.34; Si -0.66 -2.08 -0.92; Si 0.82 2.57 0.30; Si 2.07 0.51 1.73; Si 2.42 -1.55 -0.41; Si -0.39 -0.69 2.83; O -0.57 2.70 1.06; O 2.85 -0.52 0.77; O -1.39 -1.71 2.10; Si 0.74 1.62 -2.50; O 2.03 2.01 1.20; Si -2.77 -0.05 -1.40; O 0.38 0.20 -3.20; O -0.64 -2.17 -2.50; O 2.69 -0.91 -1.82; O -2.89 1.49 -1.09; O -1.23 -3.26 -0.05"}}}}, "doubts": ["Some of these results are doubtful; see the notes after them."], "notes_on_the_results": {"doubts": ["No lower charge than the stablest was tried.", "At charge +1 in cell 1, in r²SCAN, r²SCAN+rVV10, PBEsol, HSE06 and DD-PBE0, much of the spin lies in the film, away from the guest."]}, "run_times": ["the guest's starting places, by geometry alone, 2 runs: 11 to 13 s each on 4 vCPUs (AMD EPYC 9755).", "relaxations with a learned potential, and not DFT, 12 runs (121 atoms): 7 to 25 s each on one shared H100.", "relaxations at each charge, in r²SCAN at the searches' cutoff, in our DFT code, 2 runs (121 atoms): 61 to 68 s each on one H100.", "single points in r²SCAN, then r²SCAN+rVV10, then PBEsol, with the search for lower states, in our DFT code, 8 runs (120 to 121 atoms): 51 to 244 s each on 8 vCPUs (AMD EPYC, AMD EPYC 9755).", "single points in HSE06, then DD-PBE0, with the search for lower states, in our DFT code, 2 runs (120 atoms): 13 to 21 s each on one H200.", "relaxations at each charge, in r²SCAN at the searches' cutoff, in our DFT code (121 atoms): 241 s on 4 vCPUs (AMD EPYC 9755).", "single points in HSE06, then DD-PBE0, with the search for lower states, in our DFT code, 6 runs (121 atoms): 14 to 26 s each on one H100.", "relaxations of the film with the guest taken out, in r²SCAN at the searches' cutoff, in our DFT code, 2 runs (120 atoms): 247 to 318 s each on 4 vCPUs (AMD EPYC 9755).", "single points in r²SCAN, with the search for lower states, in our DFT code (120 atoms): 54 s on 8 vCPUs (AMD EPYC 9755).", "the free atom in r²SCAN, in our DFT code (1 atoms): 161 s on 8 vCPUs (AMD EPYC).", "the free atom in r²SCAN+rVV10, in our DFT code (1 atoms): 165 s on 8 vCPUs (AMD EPYC).", "the free atom in PBEsol, in our DFT code (1 atoms): 28 s on 8 vCPUs (AMD EPYC).", "the free atom in HSE06, in our DFT code (1 atoms): 61 s on 8 vCPUs (AMD EPYC).", "the free atom in DD-PBE0, in our DFT code (1 atoms): 32 s on 8 vCPUs (AMD EPYC 9755).", "the guest's own crystal, relaxed in r²SCAN, in our DFT code (2 atoms): 19 s on 8 vCPUs (AMD EPYC).", "the guest's own crystal, relaxed in r²SCAN+rVV10, in our DFT code (2 atoms): 23 s on 8 vCPUs (AMD EPYC).", "the guest's own crystal, relaxed in PBEsol, in our DFT code (2 atoms): 16 s on 8 vCPUs (AMD EPYC)."]}